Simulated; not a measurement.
{"formula": "K3La2HoTe6", "space_group": "C2/m", "property": "electric field gradients and quadrupole couplings", "method": {"name": "r²SCAN+rVV10", "program": "our DFT code", "known_error": "In our tests on 74 crystals, 83 quadrupole couplings of various elements lay typically 10% from the measured ones, and within 25% four times in five, though small ones can be far off."}, "notes": ["The gradients are for atoms at rest. Vzz is the tensor's principal value of largest size. A coupling is the size of eQVzz/h, for the isotope's tabulated quadrupole moment Q (Stone, IAEA, INDC(NDS)-0833, 2021). A site's number counts its element's sites in the structure's order.", "Spin–orbit coupling is left out, which can move the gradients at and beside Te. In our tests it moved some heavy elements' by next to nothing, and Bi's in Bi₂Se₃ by over half.", "Any hyperfine field from the 4f moments of Ho is left out.", "The remaining notes are on the crystal's structure and ground state.", "Ho is calculated as trivalent, with its 4f electrons held in the core, so their moment and levels are left out. Its PAW file is pslibrary's, regenerated with an added f projector that was set by agreement with VASP.", "The gap in r²SCAN+rVV10 is typically 20 to 30% too narrow, by our tests.", "With spin–orbit coupling a gap in r²SCAN+rVV10 is usually too narrow, so it needn't be nearer the real one than the gap without.", "The ground state's values with spin–orbit coupling are our DFT code's without it, plus the changes that VASP finds in r²SCAN, since our DFT code can't add it with our PAW files that hold 4f electrons in the core."], "caution": "The crystal's structure or ground state is in some doubt; see the notes after the results.", "values": {"sites": {"K1": {"Vzz_1e21_V_per_m2": -0.86, "asymmetry": 0.56, "isotope": "39K", "quadrupole_coupling_size_MHz": 1.26, "highest_NQR_line_MHz": 0.66}, "K2": {"Vzz_1e21_V_per_m2": -0.75, "asymmetry": 0.12, "isotope": "39K", "quadrupole_coupling_size_MHz": 1.1, "highest_NQR_line_MHz": 0.551}, "La": {"Vzz_1e21_V_per_m2": 1.89, "asymmetry": 0.01, "Vzz_axis": "at 57° to its shortest bond (to Te)", "isotope": "139La", "quadrupole_coupling_size_MHz": 9.4, "highest_NQR_line_MHz": 2.01}, "Ho": {"Vzz_1e21_V_per_m2": null}, "Te1": {"Vzz_1e21_V_per_m2": 3.77, "asymmetry": 0.11}, "Te2": {"Vzz_1e21_V_per_m2": 3.64, "asymmetry": 0.13}}}, "structure": {"cell": {"a": 7.972, "b": 13.81, "c": 8.513, "beta": 108.23}, "sites": [["K", "2a", 0, 0, 0], ["K", "4g", 0, 0.3297, 0], ["La", "4h", 0, 0.1662, 0.5], ["Ho", "2d", 0, 0.5, 0.5], ["Te", "4i", 0.2522, 0, 0.7177], ["Te", "8j", 0.2325, 0.3395, 0.7166]], "relaxed_in": "r²SCAN+rVV10", "starting_structure": "a calculated one from the Alexandria database"}, "ground_state": {"method": "r²SCAN+rVV10", "program": "our DFT code", "energy_above_hull_meV_per_atom": 6, "magnetic_order_without_4f_moments": "none"}, "notes_on_the_results": {"notes": ["In 10²¹ V/m², Vzz comes out as −0.27 (asymmetry 0.23) at Ho. That isn't given as a value, since the 4f electrons are frozen as a round shell, which leaves out their own gradient.", "The remaining notes are on the crystal's structure and ground state.", "The ground state's band edges weren't searched for again with spin–orbit coupling, so its gap with that may be too wide."]}, "run_times": {"this_property": ["Our DFT code, r²SCAN+rVV10 single point with electric field gradients (12 atoms, 100 k-points): 18 s on 16 vCPUs (Intel Xeon)."]}}